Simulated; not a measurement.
{"formula": "ZrW2O8", "space_group": "P2_13", "property": "the elastic constants, and the bulk, shear and Young's moduli", "method": {"name": "small strains, starting from the crystal as relaxed in rev-vdW-DF2", "program": "VASP 6.6.1", "run_in": "rev-vdW-DF2", "as_run": ["VASP strained the relaxed crystal, in rev-vdW-DF2."], "in_general": "The cell is strained slightly along each independent direction, its atoms are relaxed, and the elastic constants are read from the stresses, in the ground state's own method and magnetic order. The moduli are Hill's means for a dense polycrystal at 0 K. They say how a perfect crystal gives at first, and nothing of when it yields or breaks. Our DFT code, VASP or ABINIT gives the forces and stresses, and our own scripts fit the constants to them. Outside our DFT code they also relax the atoms, and they correct VASP's stress for its cutoff."}, "notes": ["VASP strained the relaxed crystal, in rev-vdW-DF2."], "structure": {"cell": {"a": 9.244}, "sites": [["Zr", "4a", 0.2514, 0.2514, 0.2514], ["W", "4a", 0.5919, 0.5919, 0.5919], ["W", "4a", 0.8503, 0.8503, 0.8503], ["O", "4a", 0.4839, 0.4839, 0.4839], ["O", "4a", 0.7411, 0.7411, 0.7411], ["O", "12b", 0.0371, 0.8065, 0.8174], ["O", "12b", 0.0441, 0.3027, 0.1885]], "relaxed_in": "rev-vdW-DF2", "starting_structure": "a measured one from the Crystallography Open Database"}, "values": {"bulk_modulus_in_GPa": 94, "shear_modulus_in_GPa": 30, "Young's_modulus_in_GPa": 81}, "notes_on_the_results": {"notes": ["Elastic constants in GPa (atoms relaxed under strains of about 1%): C₁₁ = 145, C₁₂ = 68.0, C₄₄ = 25.5.", "A polycrystal, by Hill's mean: bulk modulus 93.6 GPa, shear modulus 30.0 GPa, Young's modulus 81.4 GPa, Poisson's ratio 0.36."]}, "run_times": {"this_calculation": ["The learned potential PET-OMat, finite-difference Hessian to precondition DFT's relaxation, 3 runs (44 atoms): 9 to 26 s each on 4 vCPUs (AMD EPYC), summing to 59 s.", "VASP, rev-vdW-DF2 relaxation in a fixed cell for the elastic constants, 3 runs (44 atoms, 32 k-points): from 9.7 min (2 steps) to 91 min (10 steps) on 32 vCPUs (AMD EPYC), summing to 3.0 h.", "Together these used 95 vCPU-hours."]}}